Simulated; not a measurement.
{"formula": "Sn3GeO8", "space_group": "Immm", "property": "core-level shift in X-ray photoemission", "of": {"line": "Sn 3d", "reference": "white tin, in space group 141"}, "method": {"name": "r²SCAN without spin–orbit coupling, with a core electron taken out of one atom in a supercell of 48 atoms, and the valence electrons relaxed (ΔSCF). Our own script subtracts the reference crystal's result", "program": "VASP 6.6.1, with our DFT code and pydefect 0.10.1 for a charged supercell's images", "known_error": "In our tests on 16 lines of oxides with a gap, 11 shifts were 0.4 to 1.5 eV above the measured ones, by 1.1 on average, and the others, which were Ti's and those of the narrow-gap Bi₂O₂Se, were up to 0.8 below them."}, "notes": ["The hole leaves the supercell charged. The screening part includes a correction of +0.61 eV for its periodic images, with the electrons' permittivity of 4.0 to 4.4 that our DFT code gives in r²SCAN.", "Counted from the valence band's top, as the known error's measurements of such crystals are too, a shift tells as much of that top as of the atom's charge. Counted from the Fermi level, as most spectra are, the line would lie higher by up to that top's real distance from the conduction band. The top is r²SCAN's, whose error differs between kinds of state, so a small shift between two crystals with unlike tops may be the functional's.", "The sites of Sn are numbered as the structure lists them, and a value without a site is the mean over its atoms.", "A positive shift is a higher binding energy than the reference's. The initial-state part is from the level's depth in the ground state, and the screening part is positive where the hole is screened less well than in the reference. Satellites, vibrations and surfaces are left out.", "The level's depth is from the crystal's own cell, and the screening part from two runs of the supercell with the same settings, with the hole and without. There the hole's atom is a species of its own, and the others may have softer PAW files.", "The reference was calculated at its measured structure.", "The remaining notes are on the crystal's structure and ground state.", "The gap of an oxide of Zn, Cd, In or tetravalent Sn in r²SCAN is often half the real one."], "structure": {"cell": {"a": 6.239, "b": 6.609, "c": 6.627}, "sites": [["Sn", "2a", 0, 0, 0], ["Sn", "4f", 0.2494, 0.5, 0], ["Ge", "2b", 0, 0.5, 0.5], ["O", "4g", 0, 0.3028, 0], ["O", "4h", 0, 0.2028, 0.5], ["O", "8m", 0.2675, 0, 0.1874]], "relaxed_in": "r²SCAN", "starting_structure": "an ordered model of a disordered alloy, made by putting other elements into a structure from the Materials Project or the Crystallography Open Database and relaxing it with the learned potential PET-OMat"}, "values": {"binding_energy_from_the_valence_band_top_eV": 484.73, "binding_energy_shift_eV": -0.17, "initial_state_part_eV": -2.01, "screening_part_eV": 1.84, "binding_energy_from_the_valence_band_top_by_site_eV": {"Sn1": 484.72, "Sn2": 484.74}, "binding_energy_shift_by_site_eV": {"Sn1": -0.18, "Sn2": -0.16}, "initial_state_part_by_site_eV": {"Sn1": -2.03, "Sn2": -2.0}, "screening_part_by_site_eV": {"Sn1": 1.85, "Sn2": 1.84}, "counted_from": "the valence band's top", "reference_counted_from": "the Fermi level"}, "ground_state": {"method": "r²SCAN", "program": "our DFT code", "energy_above_hull_meV_per_atom": 35, "magnetic_order": "none"}, "run_times": {"this_property": ["Our DFT code, r²SCAN DFPT permittivity and Born charges with their ground state (12 atoms, 5×5×5 k-mesh, further k-points of its own for the field's response): 25 s on 16 vCPUs (AMD EPYC).", "pydefect, image-charge correction: 2 s on 4 vCPUs (AMD EPYC).", "Its runs, timed or not, include those on its reference."]}}